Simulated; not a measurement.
{"formula": "Ba3Zn2Ga3", "space_group": "Cmcm", "property": "optical response and colour of a metal", "method": {"name": "r²SCAN", "program": "dft", "known_error": "In our tests on 21 metals, its reflectance near 633 nm missed the measured one by 4 percentage points in the median, but by 19 to 28 in copper, TiN and AuAl₂, and in an earlier test by 38 in VN."}, "notes": ["The spectrum is that of independent particles, without local fields or spin–orbit coupling. The free electrons' damping isn't calculated, but taken as 0.1 eV. The transitions between bands are smeared by 0.1 eV, and their lifetimes, which would smooth peaks and dips, are left out.", "A reflectance is a flat surface's at normal incidence, and the colour is that of its mirror reflection in daylight. They and ε are means over polarisations. The film is free-standing and has that mean ε, and the sunlight is AM1.5G. The sphere is far smaller than the wavelength, and a value for a range is a mean over photon energy. The dip is the lowest clear local minimum from 390 to 750 nm, and its place is only rough.", "The lowest plasmon is taken as the first energy at which ε₁ rises through zero with an ε₂ under 2, or under 5 if that zero is sharp. The strongest peak of energy loss can lie far higher. Over 8 eV ε₁ often grazes zero, so the plasmon can be many eV wide, and another zero could have counted. Its energy hasn't been tested against measurement."], "structure": {"cell": {"a": 4.336, "b": 12.592, "c": 16.796}, "sites": [["Ba", "4c", 0, 0.1555, 0.25], ["Ba", "8f", 0, 0.4539, 0.1032], ["Zn", "8f", 0, 0.2511, 0.609], ["Ga", "4c", 0, 0.8592, 0.25], ["Ga", "8f", 0, 0.182, 0.0334]], "relaxed_in": "r²SCAN", "starting_structure": "a calculated one from the Alexandria database"}, "values": {"unscreened_plasma_energy_of_free_electrons_eV": 2.75, "least_unscreened_plasma_energy_over_polarisations_eV": 1.92, "polarisation_of_plasmon_and_onset": "along a", "lowest_plasmon_eV": 9.89, "interband_onset_eV": null, "reflectance_percent": {"450 nm": 52, "550 nm": 46, "633 nm": 50, "650 nm": 49}, "permittivity_at_633_nm": {"ε1": 1.7, "ε2": 17}, "dip_in_reflectance": {"wavelength_nm": 550, "reflectance_percent": 46}, "interband_ε2": {"0.5 eV": 34, "0.75 eV": 27, "1 eV": 20, "1.25 eV": 20, "1.5 eV": 21, "2 eV": 17, "3 eV": 13, "5 eV": 4.7}, "colour_CIELAB": {"L*": 75, "a*": 3, "b*": -4, "C*": 5}, "sunlight_absorbed_by_an_opaque_piece_percent": 48, "daylight_through_a_10_nm_film_percent": 28, "width_of_hyperbolic_range_eV": 0.0, "absorption_of_a_small_sphere_in_water_um2_per_um3": {"400 to 700 nm": 15, "700 to 1350 nm": 6.3}, "mean_interband_ε2_from_800_to_2500_nm": 23}, "ground_state": {"method": "r²SCAN", "program": "dft", "energy_above_hull_meV_per_atom": 50, "magnetic_order": "none"}, "notes_on_the_results": {"notes": ["The free electrons' plasma energy is 2.75 eV (3.5 along a, 1.9 along b and 2.6 along c). The plasmon is given for light polarised along a, where the crystal conducts best. That polarisation's ε₁ first rises through zero at 1.13 eV, but with an ε₂ of 18 that is too damped to count as a plasmon. The lowest zero that is sharp, or has little loss, is the plasmon at 9.89 eV.", "For light polarised along a, the ε₂ of the transitions between bands is already over 1 at 0.3 eV, the lowest energy that is looked at, so no onset is given. A clear window, in which it stays under 1 just above the plasmon, is looked for only where the plasmon lies under 5 eV.", "At 633 nm, by axis, ε is −2.3 + 19i along a, 4.3 + 14i along b and 3.2 + 19i along c. Depending on the polarisation, it reflects 55% along a, 44% along b and 50% along c, a contrast of 12 points by the unrounded values.", "The absorption of a small sphere of it in water has no strong, clear peak between 0.5 and 5 eV, but rises to 118 μm² per μm³ by 5 eV. The sphere's plasmon needs ε₁ near −3.5 and a small ε₂.", "From 2.39 eV to 3.16 eV, ε₁ is negative for one polarisation and positive for another, and that is the widest of several such stretches. But to count as hyperbolic it has to be larger in size than ε₂ in both, and no such range is 0.05 eV wide. Within that stretch it comes nearest at 2.68 eV, where ε is −4.1 + 16i along a, 3.6 + 14i along b and 0.03 + 17i along c."]}, "run_times": {"this_property": ["r²SCAN single point with independent-particle optics (16 atoms, 180 k-points, 249 bands, k·p interpolation between the k-points): 74 s on 16 vCPUs (AMD EPYC)."]}}